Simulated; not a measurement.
{"formula": "Au4Sb2Te3", "space_group": "C2/m", "property": "band gap", "method": {"name": "HSE06, without phonons or spin–orbit coupling, but for the values that name the coupling", "program": "dft", "known_error": "In our tests HSE06 closed several narrow gaps, of up to 0.3 eV, and an optical one of 0.75 eV. A zero can also be false where the real crystal has a lower symmetry."}, "notes": ["The calculation keeps the crystal's symmetry, so it could miss a gap that needs orbitals or charges to order, or atoms to pair."], "structure": {"cell": {"a": 12.267, "b": 4.128, "c": 9.556, "beta": 116.52}, "sites": [["Au", "4i", 0.105, 0, 0.3383], ["Au", "4i", 0.3274, 0, 0.9901], ["Sb", "4i", 0.2437, 0, 0.6667], ["Te", "2a", 0, 0, 0], ["Te", "4i", 0.4377, 0, 0.3108]], "relaxed_in": "r²SCAN+rVV10", "starting_structure": "a calculated one from the Alexandria database"}, "values": {"band_gap_eV": 0.0, "band_gap_with_spin_orbit_eV": 0.0}, "ground_state": {"method": "r²SCAN+rVV10", "program": "dft", "energy_above_hull_meV_per_atom": 75, "band_gap_eV": 0.0, "band_gap_with_spin_orbit_eV": 0.0, "magnetic_order": "none"}, "notes_on_the_results": {"notes": ["When HSE06 is made self-consistent with spin–orbit coupling, there is still no gap."]}, "run_times": {"this_property": ["HSE06 single point with band energies (9 atoms, 81 k-points, bands at 11 k-points): 63 s on 16 vCPUs (Intel Xeon).", "r²SCAN+SOC single point with band energies (9 atoms, 120 k-points, with a search for the band edges over many further k-points): 61 s on 16 vCPUs (Intel Xeon).", "HSE06+SOC single point with band energies (9 atoms, 81 k-points, bands at 5 k-points): 5.5 min on 32 vCPUs (Intel Xeon).", "r²SCAN single point (9 atoms, 48 k-points): 12 s on 4 vCPUs (Intel Xeon).", "r²SCAN single point (9 atoms, 432 k-points): 15 s on 16 vCPUs (Intel Xeon).", "r²SCAN single point with band energies (9 atoms, 240 k-points, bands at 282 k-points): 17 s on 16 vCPUs (Intel Xeon).", "Together these used 3.7 vCPU-hours."]}}